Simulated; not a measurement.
{"film": "amorphous Ga₂O₃", "gas": "H₂S", "bond": "Ga–O", "reaction": "Ga–O + H₂S → Ga–SH + H–O", "method": "Plane-wave PAW DFT in VASP 6.6.1, at Γ, in fixed periodic cells with one molecule and no spin. The learned potential PET-MAD, with D3(BJ), proposed paths from each bond's roomiest sides, chose the bonds that DFT repeats, and chose the optimiser's steps. r²SCAN+rVV10 converged every minimum and saddle on its own forces at 400 eV, and relaxed down both sides of each saddle. Vibrations, and the energies that an outcome or a doubt quotes, are also at those settings. The other energies are single points at those structures, at 600 eV and with harder PAW datasets for most non-metals, in r²SCAN+rVV10, r²SCAN, rev-vdW-DF2 and PBE0-D3(BJ), of which the last three may prefer other structures. The top and the products were also tried as a triplet and with opposed spins, in r²SCAN+rVV10.", "cells": "The film is modelled by 6 periodic cells, with no surface, which were chosen from 8 for a low energy and a wide gap. First the learned potential PET-MAD-S 1.6 quenched them from the melt at a median of about 50 K/ps, with springs to keep hot anions from pairing. r²SCAN, in an earlier build of our DFT code, then aged each by keeping whichever of over 100 local disturbances lowered it, and r²SCAN+rVV10 relaxed it to zero stress. This record uses 3 of them, with their atoms relaxed again in VASP.", "atoms_in_a_cell": {"Ga": 42, "O": 63}, "check_against_measurements": "These reactions missed our check against the literature, which is thin, and covers only H₂O and H₂ at Si–O, Ge–O, Si–Si and Si–N. With zero-point energies, r²SCAN+rVV10's lowest energies of reaction were 0.5 to 1.6 eV under four measured enthalpies, in silica, a sodium silicate and amorphous silicon, with one sign right. That mean error of 1.1 eV, or 530% of their size, misses both our first mark of 35% and the looser 0.3 eV that replaced it. Looking afterwards, we found each measured value between our lowest and typical ones, so these quickly made cells' most strained bonds are probably weaker than those that such measurements see. Only two of three measured orders were right, as H₂ came out harder to free from silicon than from its nitride. Two barriers met their mark of 25% on average, which says little: H₂'s release from silicon was 36% too high, and SiO₂'s typical barrier for H₂O matched a value that a model only extrapolates from the growth of cracks.", "known_errors": "In 14 such reactions of small molecules, all four functionals put the top too low against CCSD(T), by 0.16 to 0.23 eV on average (12 to 18%). So their agreement doesn't bound the error, and a rate may be 10³ to 10⁴ times too high at 25 °C, though tunnelling would raise the true one. Their energies of reaction were 0.03 to 0.05 eV off (4 to 8%). At 26 bonds in films, none of them a sulphide or selenide, our second DFT code agreed in r²SCAN+rVV10 to about 0.01 eV (1 to 2%). So did a 2×2×2 mesh, but for In₂O₃ and silicon's Si–Si, where it was 0.05 to 0.08 eV higher (3 to 13%). The search can miss the molecule's lowest pose near a bond, which leaves a barrier too low. The rest is by the learned potential. In a cell twice as wide, tops moved by 0.05 eV on average (3%) and products by 0.08 eV (13%), mostly down. The choice of random bonds leaves a typical value unsure by about 0.2 eV (11% of a top, and 27% of an energy of reaction), and a lowest value depends on these cells' few most strained bonds. The search is less sure in a film with a metal. In three of six such cases, twice the effort found a top or products 0.3 to 0.4 eV lower (about half the lowest values' mean size). It moved medians by up to 0.4 eV (45% of their mean size) for H₂O, and by up to 1.9 eV (160%) for HBr in Al₂O₃, so a large molecule's typical values in a dense film mean little.", "definitions": "The molecule H–Y splits across one of the film's bonds M–X, to give M–Y and X–H. Here M is Ga, X is O, and Y is the molecule's S. At a metal, Y usually ends among several cations, of which M is only one and needn't be the nearest, so a film's different bonds can give much the same products. Energies over the free gas include the strain of making room in a cell of fixed volume, which a surface would spare, and which can outweigh the bonds' own energies in a dense film or for a large molecule. The molecule reacts alone, inside the film. A second molecule, a surface, a charge or a radical can lower the barrier greatly. Other reactions, as where H goes to an atom that isn't bonded to M, weren't searched, and may be easier or end lower. These products too may lie lower once they have moved further apart. The top is the path's highest saddle, and the barrier counts from the lowest minimum found before it, which is usually the intact molecule near the bond or bound to M. Its way through the film to that minimum isn't included, and may be the slower step. The potential also proposed other forms of the molecule and of the products near the path's two ends, and the ways between those and the path weren't followed. The energy of reaction is that of the products' lowest form found. Where the film relaxed lower once the gas was taken away, energies count from that. Rates are for one bond, by harmonic transition-state theory, with no tunnelling or back reaction. Only the molecule, M, X and X's own H vibrate, none more softly than 60 cm⁻¹. A prefactor goes with the barrier as given, and so holds the zero-point term. The rate at 1 bar is the rate once there times the chance that a molecule is there, in equilibrium with an ideal gas, and free energies have each gas at 1 bar. The film needn't last at these temperatures.", "search": "The cells have 575 such bonds. The potential searched 24 at random, and 24 more whose tops or products were their cell's lowest in a quicker look at the rest. At the random ones it found a saddle at 9, products that didn't last at 7, other bonds reacting too or instead at 4, the molecule splitting at another bond first at 2, no path at 1 and the molecule falling apart once it was put there at 1. Those counts aren't DFT's.", "summary_eV": {"the lowest top over the free gas": {"note": "Of the 5 bonds studied, the molecule falls apart with no barrier once it's put there at 1 and falls apart from a start with the bond already open at 1. The lowest start from which it falls apart lies about 0.0 eV under the free gas, in r²SCAN+rVV10."}, "the barrier at the bond with the lowest top": {"note": "Of the 5 bonds studied, the molecule falls apart with no barrier once it's put there at 1 and falls apart from a start with the bond already open at 1."}, "the lowest energy of reaction": {"r²SCAN+rVV10": -1.11, "r²SCAN": -0.64, "rev-vdW-DF2": -0.84, "PBE0-D3(BJ)": -1.15, "note": "M and X stay bonded."}, "a typical top over the free gas": {"r²SCAN+rVV10": 2.29, "r²SCAN": 2.76, "rev-vdW-DF2": 2.48, "PBE0-D3(BJ)": 2.29, "note": "It's over 2 bonds. The potential found a path of this reaction's own at only 10 of 24 random bonds. Of the 3 typical bonds studied, the molecule falls apart from a start with the bond already open at 1. M and X stay bonded at 1 of them."}, "a typical barrier": {"note": "None is given at a metal, where it would mostly measure dragging a bound molecule from another cation to a crowded bond."}, "a typical energy of reaction": {"r²SCAN+rVV10": 1.28, "r²SCAN": 1.75, "rev-vdW-DF2": 1.41, "PBE0-D3(BJ)": 1.27, "note": "It's over 3 bonds. The potential found a path of this reaction's own at only 10 of 24 random bonds. M and X stay bonded at 1 of them. A doubt at one of them: With the gas taken from the path's start, the film relaxes to a form 0.61 eV over its first, so energies over the bare film may be too high by as much."}}, "methods_agree_on": {"the sign of the lowest energy of reaction": true, "the sign of a typical energy of reaction": true, "the order of the bonds' tops": true, "the order of their energies of reaction": true}, "bonds": [{"cell": 1, "atoms_M_and_X": [14, 69], "chosen_for": "a low top and low products", "outcome": "The intact molecule has a shallow minimum there, from which a scan found no hump of over 0.06 eV. The products' lowest form is 0.31 eV under the path's own end. M and X stay bonded in the products.", "over_the_free_gas_and_the_bare_film_eV": {"before the top": {"r²SCAN+rVV10": -0.03, "r²SCAN": 0.43, "rev-vdW-DF2": 0.18, "PBE0-D3(BJ)": -0.06}, "products": {"r²SCAN+rVV10": -1.11, "r²SCAN": -0.64, "rev-vdW-DF2": -0.84, "PBE0-D3(BJ)": -1.15}}, "r²SCAN+rVV10": {"zero-point_energies_to_add_eV": {"before the top": 0.07, "products": 0.15}, "bare_film": {"M's_neighbours_Å": "O 1.79, O 1.85, O 1.89, O 1.91", "X's_neighbours_Å": "Ga 1.79, Ga 1.81", "angles_at_X_from_M_degrees": [103], "distances_Å": {"M–X": 1.79}, "Bader_charges": {"M": 1.9, "X": -1.23}, "gap_at_Γ_eV": {"r²SCAN+rVV10": 2.6, "PBE0-D3(BJ)": 4.58}}, "before the top": {"distances_Å": {"M–X": 1.84, "M–Y": 3.17, "Y–H": 1.4, "X–H": 1.65}, "Bader_charges": {"M": 1.92, "X": -1.23, "Y": -0.18, "H": 0.18}, "Y's_neighbours_Å": "H 1.35, H 1.40", "gap_at_Γ_eV": {"r²SCAN+rVV10": 2.14, "PBE0-D3(BJ)": 3.87}}, "products": {"distances_Å": {"M–X": 2.08, "M–Y": 2.33, "Y–H": 3.91, "X–H": 0.98}, "Bader_charges": {"M": 1.88, "X": -1.29, "Y": -0.49, "H": 0.64}, "Y's_neighbours_Å": "H 1.35, Ga 2.33, Ga 2.81", "other_bonds_changed": {"made": {"Ga(M)–O": 1}, "parted": {"Ga–O": 1}}, "gap_at_Γ_eV": {"r²SCAN+rVV10": 1.86, "PBE0-D3(BJ)": 3.54}}, "atoms_about_M_in_the_products_Å": "Ga(M) 0.00 0.00 0.00; O -0.39 1.80 -0.55; O -1.94 -0.38 0.11; O -0.01 -1.77 1.05; O 0.31 0.92 1.82; O(X) 0.01 -1.27 -1.65; S(Y) 2.31 0.14 -0.29; H(H) -0.77 -1.27 -2.24; Ga 0.02 -2.78 -0.52; H 2.63 -1.00 0.35; Ga -1.93 -1.71 1.49; Ga 2.22 1.52 2.16; O -1.02 1.03 -3.47; O -1.65 -3.56 -0.61; O -1.56 -1.74 -3.95; Ga 0.03 -2.32 -4.82", "rates": {"25 °C": {"free_energy_of_reaction_eV": -0.48}, "400 °C": {"free_energy_of_reaction_eV": 0.13}, "900 °C": {"free_energy_of_reaction_eV": 0.91}}}}, {"cell": 1, "atoms_M_and_X": [31, 43], "chosen_for": "a low top", "outcome": "The path has one saddle. With the rest of the film held, the reacting atoms have no unstable vibration at the top, so their softest stands in for it, and any rate is rougher. M and X stay bonded in the products.", "over_the_free_gas_and_the_bare_film_eV": {"before the top": {"r²SCAN+rVV10": -0.07, "r²SCAN": 0.4, "rev-vdW-DF2": 0.14, "PBE0-D3(BJ)": -0.09}, "top": {"r²SCAN+rVV10": 0.57, "r²SCAN": 1.04, "rev-vdW-DF2": 0.75, "PBE0-D3(BJ)": 0.57}, "products": {"r²SCAN+rVV10": 0.38, "r²SCAN": 0.85, "rev-vdW-DF2": 0.57, "PBE0-D3(BJ)": 0.34}}, "barrier_eV": {"r²SCAN+rVV10": 0.64, "r²SCAN": 0.64, "rev-vdW-DF2": 0.61, "PBE0-D3(BJ)": 0.66}, "r²SCAN+rVV10": {"zero-point_energies_to_add_eV": {"before the top": 0.11, "top": 0.1, "products": 0.18}, "bare_film": {"M's_neighbours_Å": "O 1.91, O 1.92, O 1.93, O 1.95, O 2.03", "X's_neighbours_Å": "Ga 1.88, Ga 1.91, Ga 1.96", "angles_at_X_from_M_degrees": [120, 121], "distances_Å": {"M–X": 1.91}, "Bader_charges": {"M": 1.96, "X": -1.29}, "gap_at_Γ_eV": {"r²SCAN+rVV10": 2.6, "PBE0-D3(BJ)": 4.58}}, "before the top": {"distances_Å": {"M–X": 1.93, "M–Y": 3.28, "Y–H": 1.35, "X–H": 2.31}, "Bader_charges": {"M": 1.95, "X": -1.29, "Y": 0.0, "H": 0.02}, "Y's_neighbours_Å": "H 1.34, H 1.35", "gap_at_Γ_eV": {"r²SCAN+rVV10": 2.13, "PBE0-D3(BJ)": 3.87}}, "top": {"distances_Å": {"M–X": 2.21, "M–Y": 2.86, "Y–H": 1.83, "X–H": 1.05}, "Bader_charges": {"M": 1.92, "X": -1.29, "Y": -0.5, "H": 0.57}, "other_bonds_changed": {"made": {"Ga–S(Y)": 1}}, "gap_at_Γ_eV": {"r²SCAN+rVV10": 1.55, "PBE0-D3(BJ)": 3.33}}, "products": {"distances_Å": {"M–X": 2.16, "M–Y": 2.34, "Y–H": 3.71, "X–H": 0.99}, "Bader_charges": {"M": 1.86, "X": -1.29, "Y": -0.45, "H": 0.62}, "Y's_neighbours_Å": "H 1.35, Ga 2.34, Ga 2.44", "other_bonds_changed": {"made": {"Ga–S(Y)": 1, "Ga–O": 1}}, "gap_at_Γ_eV": {"r²SCAN+rVV10": 1.84, "PBE0-D3(BJ)": 3.68}}, "atoms_about_M_at_the_top_Å": "Ga(M) 0.00 0.00 0.00; O 0.10 -1.71 0.86; O -0.76 1.74 -0.37; O 0.54 0.95 1.59; O -1.79 -0.77 -0.46; O(X) 1.97 0.39 -0.92; H(H) 1.69 -0.45 -1.47; S(Y) 0.47 -1.41 -2.45; Ga -0.91 2.34 1.49; Ga -1.75 -2.21 0.89; H 0.46 -2.61 -1.85; Ga -2.06 -1.35 -2.33; Ga 1.97 1.67 -2.43; O 2.93 -2.07 -0.06; Ga 3.64 -0.23 0.04; O 2.20 0.52 -3.94; O 4.48 1.44 -0.50; O -1.84 -2.59 -3.66", "rates": {"25 °C": {"log10_prefactor_per_s": 12.6, "log10_rate_once_there_per_s": 1.9, "log10_rate_at_1_bar_per_s": -6.8, "its_range_over_the_methods": [-14.8, -6.8], "free_energy_of_reaction_eV": 1.04}, "400 °C": {"log10_prefactor_per_s": 12.6, "log10_rate_once_there_per_s": 7.8, "log10_rate_at_1_bar_per_s": -0.6, "its_range_over_the_methods": [-4.2, -0.6], "free_energy_of_reaction_eV": 1.69}, "900 °C": {"log10_prefactor_per_s": 12.6, "log10_rate_once_there_per_s": 9.8, "log10_rate_at_1_bar_per_s": 1.6, "its_range_over_the_methods": [-0.4, 1.6], "free_energy_of_reaction_eV": 2.5}}}}, {"cell": 2, "atoms_M_and_X": [32, 53], "chosen_for": "being typical", "outcome": "The path has one saddle.", "over_the_free_gas_and_the_bare_film_eV": {"before the top": {"r²SCAN+rVV10": 2.4, "r²SCAN": 2.88, "rev-vdW-DF2": 2.51, "PBE0-D3(BJ)": 2.51}, "top": {"r²SCAN+rVV10": 2.67, "r²SCAN": 3.14, "rev-vdW-DF2": 2.79, "PBE0-D3(BJ)": 2.75}, "products": {"r²SCAN+rVV10": 1.19, "r²SCAN": 1.64, "rev-vdW-DF2": 1.51, "PBE0-D3(BJ)": 1.15}}, "barrier_eV": {"r²SCAN+rVV10": 0.26, "r²SCAN": 0.25, "rev-vdW-DF2": 0.28, "PBE0-D3(BJ)": 0.24}, "r²SCAN+rVV10": {"zero-point_energies_to_add_eV": {"before the top": 0.13, "top": 0.08, "products": 0.19}, "top's_imaginary_wavenumber_with_the_rest_of_the_film_held_per_cm": 411, "bare_film": {"M's_neighbours_Å": "O 1.86, O 1.98, O 1.99, O 1.99, O 2.01, O 2.11", "X's_neighbours_Å": "Ga 1.82, Ga 1.89, Ga 2.01", "angles_at_X_from_M_degrees": [107, 131], "distances_Å": {"M–X": 2.01}, "Bader_charges": {"M": 2.02, "X": -1.3}, "gap_at_Γ_eV": {"r²SCAN+rVV10": 2.4, "PBE0-D3(BJ)": 4.38}}, "before the top": {"distances_Å": {"M–X": 3.76, "M–Y": 2.61, "Y–H": 1.34, "X–H": 2.55}, "Bader_charges": {"M": 1.94, "X": -1.27, "Y": -0.05, "H": -0.01}, "Y's_neighbours_Å": "H 1.34, H 1.36, Ga 2.61", "other_bonds_changed": {"made": {"Ga–O": 4, "Ga–O(X)": 2}, "parted": {"Ga–O": 4, "Ga–O(X)": 1}}, "gap_at_Γ_eV": {"r²SCAN+rVV10": 2.4, "PBE0-D3(BJ)": 4.29}}, "top": {"distances_Å": {"M–X": 3.71, "M–Y": 2.58, "Y–H": 1.38, "X–H": 1.66}, "Bader_charges": {"M": 1.93, "X": -1.26, "Y": -0.23, "H": 0.19}, "other_bonds_changed": {"made": {"Ga–O": 3, "Ga–O(X)": 2}, "parted": {"Ga–O": 4, "Ga–O(X)": 1}}, "gap_at_Γ_eV": {"r²SCAN+rVV10": 2.34, "PBE0-D3(BJ)": 4.19}}, "products": {"distances_Å": {"M–X": 3.54, "M–Y": 2.28, "Y–H": 2.67, "X–H": 0.97}, "Bader_charges": {"M": 1.88, "X": -1.27, "Y": -0.42, "H": 0.6}, "Y's_neighbours_Å": "H 1.34, Ga 2.28, Ga 2.31, Ga 2.88", "other_bonds_changed": {"made": {"Ga–O": 5, "Ga–O(X)": 2, "Ga–S(Y)": 1}, "parted": {"Ga–O": 4, "Ga(M)–O": 1, "Ga–O(X)": 1}}, "gap_at_Γ_eV": {"r²SCAN+rVV10": 2.56, "PBE0-D3(BJ)": 4.52}}, "atoms_about_M_at_the_top_Å": "Ga(M) 0.00 0.00 0.00; O -0.85 -1.43 0.84; O -0.79 1.67 0.53; O 1.35 0.06 1.39; O 1.12 1.22 -1.07; O -1.88 0.09 -1.15; S(Y) 1.76 -1.78 -0.61; H 1.42 -2.29 0.59; Ga 0.08 2.78 -0.90; H(H) 0.93 -2.77 -1.13; Ga -1.71 -3.11 0.42; O(X) -0.56 -3.48 -1.15; Ga -0.70 -2.73 -2.83; O 3.48 -0.68 -2.50; O 0.85 -4.10 1.53; O -1.74 -4.98 0.75; O 1.90 -4.75 -1.54; Ga 2.08 -4.92 0.32; Ga 0.19 -5.30 -1.88; O -0.55 -4.51 -3.46", "rates": {"25 °C": {"log10_prefactor_per_s": 13.5, "log10_rate_once_there_per_s": 9.1, "log10_rate_at_1_bar_per_s": -41.9, "its_range_over_the_methods": [-49.9, -41.9], "free_energy_of_reaction_eV": 1.88}, "400 °C": {"log10_prefactor_per_s": 13.2, "log10_rate_once_there_per_s": 11.2, "log10_rate_at_1_bar_per_s": -16.2, "its_range_over_the_methods": [-19.8, -16.2], "free_energy_of_reaction_eV": 2.55}, "900 °C": {"log10_prefactor_per_s": 13.1, "log10_rate_once_there_per_s": 12.0, "log10_rate_at_1_bar_per_s": -7.3, "its_range_over_the_methods": [-9.4, -7.3], "free_energy_of_reaction_eV": 3.4}}}}, {"cell": 3, "atoms_M_and_X": [16, 98], "chosen_for": "being typical", "outcome": "With the bond already open, the molecule falls apart. It was let go from a structure that the potential had relaxed with the molecule held together, which is no minimum, and which r²SCAN+rVV10 at 400 eV puts about 3.3 eV over the free gas. The products' lowest form is 0.37 eV under the path's own end.", "over_the_free_gas_and_the_bare_film_eV": {"products": {"r²SCAN+rVV10": 1.97, "r²SCAN": 2.48, "rev-vdW-DF2": 1.84, "PBE0-D3(BJ)": 2.12}}, "r²SCAN+rVV10": {"zero-point_energies_to_add_eV": {"products": 0.2}, "bare_film": {"M's_neighbours_Å": "O 1.84, O 1.87, O 1.88, O 1.88", "X's_neighbours_Å": "Ga 1.88, Ga 1.90, Ga 2.01", "angles_at_X_from_M_degrees": [123, 136], "distances_Å": {"M–X": 1.88}, "Bader_charges": {"M": 1.94, "X": -1.33}, "gap_at_Γ_eV": {"r²SCAN+rVV10": 2.53, "PBE0-D3(BJ)": 4.52}}, "products": {"distances_Å": {"M–X": 3.62, "M–Y": 2.32, "Y–H": 3.12, "X–H": 0.98}, "Bader_charges": {"M": 1.83, "X": -1.32, "Y": -0.38, "H": 0.64}, "Y's_neighbours_Å": "H 1.35, Ga 2.32, Ga 2.38", "other_bonds_changed": {"made": {"Ga–S(Y)": 1, "Ga–O(X)": 1, "Ga(M)–O": 2, "Ga–O": 2}, "parted": {"Ga–O(X)": 1, "Ga(M)–O": 1, "Ga–O": 2}}, "gap_at_Γ_eV": {"r²SCAN+rVV10": 2.14, "PBE0-D3(BJ)": 3.98}}, "atoms_about_M_in_the_products_Å": "Ga(M) 0.00 0.00 0.00; O -1.34 -0.56 1.21; O -1.12 1.28 -0.83; O 0.23 -1.91 -0.29; O 1.32 0.75 -1.58; S(Y) 0.79 1.78 1.26; H 1.36 2.51 0.28; Ga -1.41 -2.47 0.69; Ga -0.98 -0.79 3.03; O 0.92 -0.99 3.15; O 3.36 0.44 0.73; O(X) -0.40 1.07 3.44; Ga 3.02 1.81 2.11; H(H) -0.90 1.79 3.88; Ga 1.24 0.62 4.31; O -3.19 2.24 3.12; O -2.15 -0.55 4.50; O 2.50 3.63 2.66; Ga -2.07 3.78 2.86; Ga 0.79 3.72 3.62; Ga -3.64 0.72 4.26; O 1.26 2.50 4.94; O -1.11 3.42 4.43; O 0.52 -0.09 5.83; Ga -1.35 0.17 6.16; Ga -1.20 3.40 6.23", "rates": {"25 °C": {"free_energy_of_reaction_eV": 2.67}, "400 °C": {"free_energy_of_reaction_eV": 3.35}, "900 °C": {"free_energy_of_reaction_eV": 4.22}}}, "doubts": ["Some of these results are doubtful; see the notes after them."], "notes_on_the_results": {"doubts": ["With the gas taken from the path's start, the film relaxes to a form 0.61 eV over its first, so energies over the bare film may be too high by as much."]}}, {"cell": 3, "atoms_M_and_X": [17, 100], "chosen_for": "being typical", "outcome": "The path has one saddle. The barrier counts from another minimum of the molecule's, which lies 0.45 eV under the path's start. With the rest of the film held, the reacting atoms have no unstable vibration at the top, so their softest stands in for it, and any rate is rougher. The products' lowest form is 0.13 eV under the path's own end. M and X stay bonded in the products.", "over_the_free_gas_and_the_bare_film_eV": {"before the top": {"r²SCAN+rVV10": 1.46, "r²SCAN": 1.93, "rev-vdW-DF2": 1.68, "PBE0-D3(BJ)": 1.39}, "top": {"r²SCAN+rVV10": 1.92, "r²SCAN": 2.37, "rev-vdW-DF2": 2.17, "PBE0-D3(BJ)": 1.83}, "products": {"r²SCAN+rVV10": 0.66, "r²SCAN": 1.14, "rev-vdW-DF2": 0.87, "PBE0-D3(BJ)": 0.56}}, "barrier_eV": {"r²SCAN+rVV10": 0.45, "r²SCAN": 0.45, "rev-vdW-DF2": 0.5, "PBE0-D3(BJ)": 0.44}, "r²SCAN+rVV10": {"zero-point_energies_to_add_eV": {"before the top": 0.14, "top": 0.1, "products": 0.19}, "bare_film": {"M's_neighbours_Å": "O 1.85, O 1.92, O 1.94, O 1.97, O 1.99", "X's_neighbours_Å": "Ga 1.76, Ga 1.85", "angles_at_X_from_M_degrees": [126], "distances_Å": {"M–X": 1.85}, "Bader_charges": {"M": 1.98, "X": -1.27}, "gap_at_Γ_eV": {"r²SCAN+rVV10": 2.53, "PBE0-D3(BJ)": 4.52}}, "before the top": {"distances_Å": {"M–X": 1.83, "M–Y": 2.69, "Y–H": 1.36, "X–H": 3.9}, "Bader_charges": {"M": 1.94, "X": -1.25, "Y": -0.1, "H": 0.1}, "Y's_neighbours_Å": "H 1.34, H 1.36, Ga 2.69, Ga 2.69", "other_bonds_changed": {"made": {"Ga–S(Y)": 1, "Ga–O": 1}}, "gap_at_Γ_eV": {"r²SCAN+rVV10": 2.44, "PBE0-D3(BJ)": 4.31}}, "top": {"distances_Å": {"M–X": 1.84, "M–Y": 3.14, "Y–H": 1.43, "X–H": 1.5}, "Bader_charges": {"M": 1.98, "X": -1.25, "Y": -0.2, "H": 0.23}, "other_bonds_changed": {"made": {"Ga–S(Y)": 1, "Ga–O": 1}}, "gap_at_Γ_eV": {"r²SCAN+rVV10": 2.33, "PBE0-D3(BJ)": 4.12}}, "products": {"distances_Å": {"M–X": 1.95, "M–Y": 2.54, "Y–H": 3.54, "X–H": 1.03}, "Bader_charges": {"M": 1.98, "X": -1.3, "Y": -0.48, "H": 0.66}, "Y's_neighbours_Å": "H 1.35, Ga 2.49, Ga 2.52, Ga 2.54", "other_bonds_changed": {"made": {"Ga–S(Y)": 2, "Ga–O": 1}, "parted": {"Ga–O": 2}}, "gap_at_Γ_eV": {"r²SCAN+rVV10": 2.21, "PBE0-D3(BJ)": 3.97}}, "atoms_about_M_at_the_top_Å": "Ga(M) 0.00 0.00 0.00; O(X) -0.56 1.75 0.08; O 0.92 0.05 -1.63; O 0.29 -1.82 0.48; O 1.49 0.56 1.24; O -1.97 -0.85 0.23; H(H) -0.90 1.33 1.47; S(Y) -1.17 0.84 2.79; Ga -2.03 2.75 0.25; Ga 1.87 2.19 2.01; H -2.37 0.30 2.59; O -3.37 1.80 1.09; O -1.53 -1.80 3.41; O 0.59 2.62 3.32; O -1.45 3.96 1.55; O 1.13 -0.09 4.48; Ga -1.05 3.41 3.28; Ga -0.57 -0.90 4.85; O -1.87 0.40 5.48; O -2.44 2.97 4.39", "rates": {"25 °C": {"log10_prefactor_per_s": 13.3, "log10_rate_once_there_per_s": 5.7, "log10_rate_at_1_bar_per_s": -29.9, "its_range_over_the_methods": [-37.6, -28.5], "free_energy_of_reaction_eV": 1.35}, "400 °C": {"log10_prefactor_per_s": 13.0, "log10_rate_once_there_per_s": 9.6, "log10_rate_at_1_bar_per_s": -11.2, "its_range_over_the_methods": [-14.6, -10.6], "free_energy_of_reaction_eV": 2.05}, "900 °C": {"log10_prefactor_per_s": 12.9, "log10_rate_once_there_per_s": 11.0, "log10_rate_at_1_bar_per_s": -4.7, "its_range_over_the_methods": [-6.6, -4.3], "free_energy_of_reaction_eV": 2.96}}}}], "run_times": ["r²SCAN+rVV10 relaxation of the film alone, in VASP, 3 runs (105 atoms): 396 to 876 s each on 16 vCPUs (AMD EPYC, Intel Xeon).", "a search for the reaction's paths with the learned potential PET-MAD and D3(BJ), 3 runs (108 atoms): 4,281 to 8,618 s each on 8 vCPUs (AMD EPYC, Intel Xeon).", "r²SCAN+rVV10 search for the saddle and its two sides, in VASP, with the learned potential PET-MAD choosing the steps, 5 runs (108 atoms): 1,561 to 10,459 s each on 16 vCPUs (AMD EPYC, Intel Xeon).", "r²SCAN+rVV10 relaxation of the products, in VASP, with the learned potential PET-MAD choosing the steps, 5 runs (108 atoms): 418 to 720 s each on 16 vCPUs (AMD EPYC, Intel Xeon).", "single points in r²SCAN+rVV10, then rev-vdW-DF2, then r²SCAN, then PBE0-D3(BJ), in VASP, 16 runs (3 to 108 atoms): 213 to 5,025 s each on 16 vCPUs (AMD EPYC, Intel Xeon).", "r²SCAN+rVV10 vibrations of the reacting atoms, by finite differences, in VASP, 17 runs (105 to 108 atoms): 1,420 to 3,888 s each on 16 vCPUs (AMD EPYC, Intel Xeon).", "r²SCAN+rVV10 single points with no spin, opposed spins and as a triplet, in VASP, 8 runs (108 atoms): 1,635 to 4,140 s each on 16 vCPUs (AMD EPYC, Intel Xeon).", "r²SCAN+rVV10 relaxation of the film once the gas is taken out, in VASP, with the learned potential PET-MAD choosing the steps, 5 runs (105 atoms): 765 to 4,665 s each on 16 vCPUs (AMD EPYC, Intel Xeon).", "r²SCAN+rVV10 relaxation and vibrations of the free gas, in VASP (3 atoms): 383 s on 16 vCPUs (AMD EPYC)."]}